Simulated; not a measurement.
{"formula": "InGeTe3", "space_group": "R-3", "property": "point defect", "of": {"defect": "F on Te's site"}, "method": {"name": "r²SCAN+rVV10 supercell at one k-point, searched from several starting structures in PBEsol, corrected for its size, and set against HSE06's band edges", "program": "VASP 6.6.1, with our DFT code for the band edges and the permittivity, and pydefect 0.10.1 for the correction", "known_error": "Twenty donors' levels were 0.15 eV from measured ones on average, but the seven deeper than 0.1 eV were 0.4 off and the worst 1.4; formation energies were 0.5 eV off for Schottky and Frenkel pairs, nearly all in halides, and a like calculation of neutral oxygen vacancies was 0.8 eV off."}, "notes": ["Charges from +1 to −1 were calculated, in a supercell of 50 atoms whose images lie 10.9 Å apart. There, at one mean-value k-point, away from Γ, VASP relaxed eleven defect structures with PBEsol, and then, with r²SCAN+rVV10, the best at each charge that the defect held. A relaxation stops, often at its first step in the second functional, once it is predicted to gain under 4 meV more in the first or 8 meV in the second, and that gain is counted. One that runs out of steps may have up to 50 meV left. The size correction (after Kumagai and Oba) uses a static permittivity of 10 to 22 by axis.", "F₂ is taken as no richer than at 1000 K and 1 bar, and all else is at 0 K.", "Only the nearest neighbours are listed, so longer bonds may be left out.", "The remaining notes are on the crystal's structure and ground state.", "Without spin–orbit coupling, a narrow gap in r²SCAN+rVV10 of a compound of Sb, Te, Hg or Tl can be too wide as well as too narrow.", "With spin–orbit coupling a gap in r²SCAN+rVV10 is usually too narrow, so it needn't be nearer the real one than the gap without."], "structure": {"cell": {"a": 7.144, "c": 21.591}, "sites": [["In", "6c", 0, 0, 0.1664], ["Ge", "6c", 0, 0, 0.4442], ["Te", "18f", 0.0012, 0.348, 0.4119]], "relaxed_in": "r²SCAN+rVV10", "starting_structure": "a calculated one from the Open Quantum Materials Database"}, "values": {"host_band_gap_eV": 1.15, "stable_charges": [1, -1], "transition_levels": [{"charges": "+1/-1", "above_valence_band_eV": 0.68, "below_conduction_band_eV": 0.47}], "formation_energy_with_fermi_level_at_valence_band_top_eV": {"+1": 0.38, "-1": 1.73}, "formation_energy_with_fermi_level_in_mid_gap_eV": 0.95, "growth_for_these_energies": {"favours_the_defect": "most", "chemical_potentials_from_elements_at_0_K_eV": {"F": -3.47, "Te": -0.14}, "in_equilibrium_with": ["elemental Ge", "solid InF₃ from the Materials Project"]}}, "ground_state": {"method": "r²SCAN+rVV10", "program": "our DFT code", "energy_above_hull_meV_per_atom": 0, "magnetic_order": "none"}, "notes_on_the_results": {"notes": ["Aligned by the mean electrostatic potential, HSE06's valence-band top lies 0.18 eV below r²SCAN+rVV10's, and its conduction-band bottom 0.11 eV above r²SCAN+rVV10's, whose gap is 0.86 eV with the supercell's settings. These values leave out spin–orbit coupling, which narrows the ground state's gap by 0.16 eV. Unless it is said below, a deep level stays put while those edges move, so its depth changes by that edge's shift.", "The level (+1/−1) takes more than one electron at once (negative U), and there the charge 0 lies 0.46 eV higher by a hydrogen-like estimate.", "At a charge of +1, it has 1 Ge at 1.80 Å, where Te had 1 Ge at 2.58 Å and 2 In at 3.01 Å (of which 2 In are now 3.68 Å away), and lies 0.9 Å off the site. At a charge of −1, it has 2 In at 2.26 Å, where Te had 1 Ge at 2.58 Å and 2 In at 3.01 Å (of which 1 Ge is now 2.82 Å away), and lies 1.3 Å off the site."]}, "run_times": {"this_property": ["Our DFT code, r²SCAN single point, 2 runs (10 atoms): 7 s (50 k-points) and 13 s (128 k-points) on 4 vCPUs (AMD EPYC).", "Our DFT code, r²SCAN single point with band energies, 2 runs (10 atoms, 81 k-points): 7 s (bands at 60 k-points) and 8 s (bands at 88 k-points) on 16 vCPUs (AMD EPYC).", "Our DFT code, r²SCAN single point with band energies, 5 runs (10 atoms): from 10 s (81 k-points, bands at 7 k-points) to 23 s (81 k-points, bands at 19 k-points) on 4 vCPUs, summing to 69 s.", "Our DFT code, HSE06 single point with band energies (10 atoms, 4×4×4 k-mesh, bands at 3 k-points): 1.7 min on 16 vCPUs (AMD EPYC).", "Our DFT code, r²SCAN DFPT Γ-point phonons, permittivity and Born charges with their ground state (10 atoms, 81 k-points, 9×9×9 k-mesh for the density and further k-points of its own for the field's response): 2.8 min on 16 vCPUs (AMD EPYC).", "pydefect, finite-size charge corrections, 10 runs: 2 to 3 s each on 4 vCPUs (AMD EPYC), summing to 22 s.", "Its runs, timed or not, include those on the perfect crystal, and any on an element, but not those behind its hull of competing phases."]}}